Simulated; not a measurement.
{"formula": "Rb4GeO4", "space_group": "P2_1/c", "property": "Bader charges", "method": {"name": "r²SCAN, with Bader's analysis of the density", "program": "our DFT code", "known_error": "In our tests on over 100 crystals, our DFT code's and VASP's mean charges of an element differed by 0.01 e in the median, and by about 0.3 e at most, in perchlorates, where our DFT code's match a calculation with all the electrons."}, "notes": ["A Bader charge is not an oxidation state: in a salt it's usually smaller, and in an alloy it also counts how the atoms share the space.", "Our own script averages the atoms' charges, and gives any maximum of the density on a bond between two like atoms of a non-metal or metalloid to those atoms.", "The remaining notes are on the crystal's structure and ground state.", "The gap in r²SCAN is typically 20 to 30% too narrow, by our tests."], "structure": {"cell": {"a": 11.042, "b": 6.768, "c": 10.847, "beta": 112.43}, "sites": [["Rb", "4e", 0.0698, 0.082, 0.2074], ["Rb", "4e", 0.1545, 0.6167, 0.0735], ["Rb", "4e", 0.3755, 0.6752, 0.8924], ["Rb", "4e", 0.4163, 0.1818, 0.7864], ["Ge", "4e", 0.2389, 0.1252, 0.986], ["O", "4e", 0.0876, 0.2268, 0.9755], ["O", "4e", 0.2105, 0.5086, 0.3365], ["O", "4e", 0.311, 0.5302, 0.6287], ["O", "4e", 0.3485, 0.1739, 0.5004]], "relaxed_in": "r²SCAN", "starting_structure": "a measured one from the Crystallography Open Database"}, "values": {"mean_charges_e": {"Rb": 0.83, "Ge": 2.32, "O": -1.41}, "mean_basin_volumes_Å3": {"Rb": 26.2, "Ge": 8.4, "O": 18.5}}, "ground_state": {"method": "r²SCAN", "program": "our DFT code", "energy_above_hull_meV_per_atom": 0, "magnetic_order": "none"}, "run_times": {"this_property": ["Our DFT code, r²SCAN single point with Bader charges (36 atoms, 54 k-points): 24 s on 16 vCPUs (AMD EPYC)."]}}